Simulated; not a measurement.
{"formula": "Li2GeO3", "space_group": "Cmc2_1", "property": "the elastic constants, and the bulk, shear and Young's moduli", "method": {"name": "small strains, starting from the crystal as relaxed in rev-vdW-DF2", "program": "VASP 6.6.1", "run_in": "rev-vdW-DF2", "as_run": ["VASP strained the relaxed crystal, in rev-vdW-DF2."], "in_general": "The cell is strained slightly along each independent direction, its atoms are relaxed, and the elastic constants are read from the stresses, in the ground state's own method and magnetic order. The moduli are Hill's means for a dense polycrystal at 0 K. They say how a perfect crystal gives at first, and nothing of when it yields or breaks. Our DFT code, VASP or ABINIT gives the forces and stresses, and our own scripts fit the constants to them. Outside our DFT code they also relax the atoms, and they correct VASP's stress for its cutoff."}, "notes": ["VASP strained the relaxed crystal, in rev-vdW-DF2."], "values": {"bulk_modulus_in_GPa": 72, "shear_modulus_in_GPa": 42, "Young's_modulus_in_GPa": 106}, "structure": {"cell": {"a": 9.632, "b": 5.478, "c": 4.894}, "sites": [["Li", "8b", 0.175, 0.1584, 0], ["Ge", "4a", 0, 0.3207, 0.4907], ["O", "4a", 0, 0.3629, 0.8634], ["O", "8b", 0.154, 0.1811, 0.3964]], "relaxed_in": "rev-vdW-DF2", "starting_structure": "a measured one from the Crystallography Open Database"}, "notes_on_the_results": {"notes": ["Elastic constants in GPa (atoms relaxed under strains of about 1%, x along a and y in the plane of a and b): C₁₁ = 128, C₁₂ = 45.1, C₁₃ = 45.8, C₂₂ = 119, C₂₃ = 42.7, C₃₃ = 131, C₄₄ = 51.1, C₅₅ = 43.3, C₆₆ = 36.3.", "A polycrystal, by Hill's mean: bulk modulus 71.7 GPa, shear modulus 42.2 GPa, Young's modulus 106 GPa, Poisson's ratio 0.25."]}, "run_times": {"this_calculation": ["The learned potential PET-OMat, finite-difference Hessian to precondition DFT's relaxation, 7 runs (12 atoms): 9 to 13 s each on 4 vCPUs (AMD EPYC), summing to 83 s.", "VASP, rev-vdW-DF2 relaxation in a fixed cell for the elastic constants, 7 runs (12 atoms, 144 k-points): from 82 s (2 steps) to 4.4 min (3 steps) on 16 vCPUs, summing to 20 min.", "Together these used 5.4 vCPU-hours."]}}